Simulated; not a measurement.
{"formula": "La2Pd3AuGe4", "space_group": "P-4m2", "property": "Mössbauer parameters", "of": {"nucleus": "197Au"}, "method": {"name": "r²SCAN", "program": "dft", "known_error": "Those of linear gold(I) were 11 to 38% too small, and those of square-planar gold(III) up to 1.9 mm/s off, most of all where the measured one is near zero."}, "notes": ["Spin–orbit coupling is left out, which can move the gradients at and beside Au. In our tests it moved some heavy elements' by next to nothing, and Bi's in Bi₂Se₃ by over half.", "The line was fitted to shifts from −1.47 to +2.45 mm/s, so one outside that range may be further off."], "values": {"sites": {"Au": {"isomer_shift_mm_per_s": null, "quadrupole_splitting_mm_per_s": -0.51, "Vzz_1e21_V_per_m2": -4.82, "asymmetry": 0, "Vzz_axis": "along c"}}}, "structure": {"cell": {"a": 4.408, "c": 10.187}, "sites": [["La", "2g", 0, 0.5, 0.2537], ["Pd", "1a", 0, 0, 0], ["Pd", "2g", 0, 0.5, 0.6207], ["Au", "1b", 0.5, 0.5, 0], ["Ge", "1c", 0.5, 0.5, 0.5], ["Ge", "1d", 0, 0, 0.5], ["Ge", "2g", 0, 0.5, 0.8642]], "relaxed_in": "r²SCAN", "starting_structure": "a calculated one from the Alexandria database"}, "ground_state": {"method": "r²SCAN", "program": "dft", "energy_above_hull_meV_per_atom": 3, "magnetic_order": "none"}, "notes_on_the_results": {"notes": ["The parameters are for atoms at rest. Velocities are for the γ ray of 77.3 keV. The splitting has the sign of eQVzz, for the ground level's tabulated quadrupole moment Q of +547 mb (Stone, IAEA, INDC(NDS)-0833, 2021).", "At Au the isomer shift comes out as +2.63 mm/s.", "By Löwdin's projections in the DFT code, Au's d orbitals hold 9.56 electrons, and dxy + dx²−y² − (dxz + dyz)/2 − dz² is +0.02, with z along the axis of Vzz. These counts move charge from anions to cations, so they compare only between sites with like neighbours, and to about 0.03 electron. A positive imbalance makes Vzz more positive, but uneven p orbitals, which aren't counted, often outweigh it.", "The isomer shift is against a source in Pt, from the density at the nucleus by a straight line that is fitted to the measured shifts of 12 sites. It misses those by nearly a fifth of their range, so the shift isn't given as a value."]}, "run_times": {"this_property": ["r²SCAN single point with electric field gradients (10 atoms, 1,960 k-points): 3.2 min on 4 vCPUs (Intel Xeon).", "r²SCAN single point with electric field gradients on a coarser k-mesh as a check (10 atoms, 968 k-points): 46 s on 4 vCPUs (Intel Xeon).", "r²SCAN single point (10 atoms, 432 k-points): 45 s on 4 vCPUs (AMD EPYC).", "Together these used 19 vCPU-minutes."]}}